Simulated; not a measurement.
{"formula": "BaCaZn4", "space_group": "Immm", "property": "optical response and colour of a metal", "method": {"name": "r²SCAN", "program": "dft", "known_error": "In our tests on 21 metals, its reflectance near 633 nm missed the measured one by 4 percentage points in the median, but by 19 to 28 in copper, TiN and AuAl₂, and in an earlier test by 38 in VN."}, "notes": ["The spectrum is that of independent particles, without local fields or spin–orbit coupling. The free electrons' damping isn't calculated, but taken as 0.1 eV. The transitions between bands are smeared by 0.1 eV, and their lifetimes, which would smooth peaks and dips, are left out.", "A reflectance is a flat surface's at normal incidence, and the colour is that of its mirror reflection in daylight. They and ε are means over polarisations. The film is free-standing and has that mean ε, and the sunlight is AM1.5G. The sphere is far smaller than the wavelength, and a value for a range is a mean over photon energy.", "The lowest plasmon is taken as the first energy at which ε₁ rises through zero with an ε₂ under 2, or under 5 if that zero is sharp. The strongest peak of energy loss can lie far higher. Over 8 eV ε₁ often grazes zero, so the plasmon can be many eV wide, and another zero could have counted. Its energy hasn't been tested against measurement."], "values": {"unscreened_plasma_energy_of_free_electrons_eV": 4.53, "least_unscreened_plasma_energy_over_polarisations_eV": 3.6, "polarisation_of_plasmon_and_onset": "along a", "lowest_plasmon_eV": 10.08, "interband_onset_eV": null, "reflectance_percent": {"450 nm": 56, "550 nm": 70, "633 nm": 72, "650 nm": 73}, "permittivity_at_633_nm": {"ε1": -13, "ε2": 8.5}, "interband_ε2": {"0.5 eV": 91, "0.75 eV": 40, "1 eV": 31, "1.25 eV": 30, "1.5 eV": 20, "2 eV": 7.9, "3 eV": 4.7, "5 eV": 4.5}, "plasmonic_quality_−ε1/ε2_at_633_nm": 1.5, "colour_CIELAB": {"L*": 87, "a*": -4, "b*": 11, "C*": 11}, "sunlight_absorbed_by_an_opaque_piece_percent": 29, "daylight_through_a_10_nm_film_percent": 45, "width_of_hyperbolic_range_eV": 0.0, "absorption_of_a_small_sphere_in_water_um2_per_um3": {"400 to 700 nm": 37, "700 to 1350 nm": 4.3}, "mean_interband_ε2_from_800_to_2500_nm": 37}, "structure": {"cell": {"a": 4.449, "b": 7.814, "c": 8.602}, "sites": [["Ba", "2a", 0, 0, 0], ["Ca", "2c", 0.5, 0.5, 0], ["Zn", "8l", 0, 0.3346, 0.238]], "relaxed_in": "r²SCAN", "starting_structure": "a calculated one from the Alexandria database"}, "ground_state": {"method": "r²SCAN", "program": "dft", "energy_above_hull_meV_per_atom": 52, "magnetic_order": "none"}, "notes_on_the_results": {"notes": ["The free electrons' plasma energy is 4.53 eV (5.3 along a, 4.5 along b and 3.6 along c). The plasmon is given for light polarised along a, where the crystal conducts best. With the transitions between bands, the lowest plasmon lies at 10.08 eV, where that polarisation's ε₁ rises through zero and ε₂, with the free electrons' part, is 0.54.", "Up to 8 eV, the mean ε₂ of the transitions between bands has a local peak of 5.6 at 3.9 eV. For light polarised along a, the ε₂ of the transitions between bands is already over 1 at 0.3 eV, the lowest energy that is looked at, so no onset is given. A clear window, in which it stays under 1 just above the plasmon, is looked for only where the plasmon lies under 5 eV.", "At 633 nm, by axis, ε is −16 + 8.5i along a, −16 + 9.3i along b and −5.0 + 7.6i along c. Depending on the polarisation, it reflects 81% along a, 80% along b and 56% along c, a contrast of 25 points.", "Between 0.5 and 5 eV, a small sphere of it in water absorbs with its most prominent peak at 2.93 eV, where its cross-section for each volume is 70 μm² per μm³ and ε is −3.8 + 3.2i for the polarisation that absorbs most. By 5 eV that cross-section has risen further, to 105. The sphere's plasmon needs ε₁ near −3.5 and a small ε₂.", "From 4.10 eV to 4.99 eV, ε₁ is negative for one polarisation and positive for another. But to count as hyperbolic it has to be larger in size than ε₂ in both, and no such range is 0.05 eV wide. Within that stretch it comes nearest at 4.44 eV, where ε is −2.3 + 4.7i along a, −2.3 + 4.3i along b and 0.48 + 4.5i along c."]}, "run_times": {"this_property": ["r²SCAN single point with independent-particle optics (6 atoms, 500 k-points, 250-point k-mesh for the optics, 87 bands, k·p interpolation between the k-points): 73 s on 4 vCPUs (AMD EPYC)."]}}